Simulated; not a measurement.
{"fragment": "H", "formula": "H", "covered_by": "acac*, 3 in the cell, or 1.7 a nm²", "abbreviations": {"acac": "acetylacetonate, C5H7O2"}, "face": "Mo(110)", "about": "Part of a network of reactions for the thermal atomic layer deposition of Mo on itself. The slab was cut from the crystal at rev-vdW-DF2's lattice (a = 3.149 Å), and is 6.7 Å thick, with its lowest 50% of atoms held. In rev-vdW-DF2's tests of this slab with Cl, CO and an adatom, a finer k-mesh than the energies' moved an energy of adsorption by up to 0.03 eV (1.5%), a wider cell (where the site was the same) by 0.02 eV (0.8%), and more held layers by 0.02 eV (0.9%), where the percentages are of those energies' mean size. ", "method": "Plane-wave PAW DFT in our DFT code. rev-vdW-DF2 made the structures and vibrations, from starts that learned potentials proposed, and r²SCAN+rVV10, optB88-vdW and RPBE are single points on those structures. optB88-vdW is close kin to rev-vdW-DF2, so their agreement shows little. RPBE has no dispersion, so it binds large fragments too weakly, to the slab and to each other. A star marks what is adsorbed. Energies are electronic, with no zero-point energy unless they say so. PET-MAD ran with D3 dispersion. The slab is Mo100, with its lowest 50 atoms held, in a cell of 1.75 nm² by 25 Å, with a dipole correction. Its k-mesh is 2×2 shifted for structures and 3×3 for energies, which are extrapolated from a Gaussian smearing of 0.2 eV. Each energy had a search for lower electronic states. rev-vdW-DF2's also tested for a magnet, and the other methods have spin only where it found one. In a bond or a structure the slab's atoms are marked (s) and the layer's (l), and z is from the slab's highest atom under the layer alone. Atoms count as bonded within 1.22 times the sum of their covalent radii plus 0.1 Å, and hollows of different stacking aren't told apart. Wavenumbers are with the slab held still, so by the reduced mass the stretch of a bond to one of its atoms is too low, by up to about half where that atom is much the lighter. The layer is held still too, so the stretch of a heavy atom's bond to one of its light atoms can be several times too low. The layer's copies are spectators, and whatever the equation names is added to them. Every structure has that same count, which stay whole on the slab but are arranged anew, and its energy is taken against the layer alone, as its own search arranged it, which needn't be the lowest way. What is added can squeeze the spectators into the rest of a small cell, which can cost more than on a wide face at this coverage. Only a metal atom that is added, bare or in a complex, may bond to spectators, and not if one of its ligands is their like. Any other bond to one counts as another species, and so as another step. Whether such a layer would form, or last at a process's temperature, isn't tested here.", "the_layer_alone_in_rev-vdW-DF2": {"copies_by_their_bonds": {"C to 1 Mo (×2); C to 2 Mo; O to 2 Mo (×2)": 2, "C to 1 Mo (×3); O to 2 Mo; O to 3 Mo": 1}}, "known_errors": ["Against 9 binding energies of H, O and small molecules on Ru, Rh and Ir, derived from measurements, the mean absolute error was 0.33 eV (29% of the mean size) in rev-vdW-DF2, 0.49 (43%) in r²SCAN+rVV10, 0.33 (29%) in optB88-vdW and 0.29 (25%) in RPBE. In rev-vdW-DF2, all of them were too strong. RPBE's error is mostly that of NH₃ and two alkanes, which it binds too weakly or not at all. In rev-vdW-DF2, 7 differences between them of over 0.2 eV (0.61 on average) were 25% off, and 100% had the right sign. So rev-vdW-DF2 missed our pass mark (0.2 eV and 25%, with differences under 50% off and 85% right in sign). Trends between faces are barely tested. No measured case had a halogen, a precursor or a large ligand, or was on Mo or a compound.", "That check is of clean faces. Among spectators only two values were checked, water's binding among O on Ru and CO's barrier to burning among O on Rh (with 0.44 of a layer, against the measured 0.5), and the mean absolute error was 0.18 eV (20% of the mean size) in rev-vdW-DF2, 0.33 (37%) in r²SCAN+rVV10, 0.18 (21%) in optB88-vdW and 0.27 (30%) in RPBE. These are too few for a pass.", "A lower arrangement may exist. A fragment that is no step's reactant has seldom had such a start.", "Of 161 random states and tops on covered faces, a search twice as long from another seed found one lower by over 0.1 eV for 29 (18%), by 1.12 eV at most, and only a higher one for 25. It found one for 1 of the 2 that had none.", "In 14 random cases with no spin in the narrower cells, VASP's r²SCAN+rVV10 gave the saddles' heights over their two ends within 0.008 eV of this program's on average (1.0% of their mean size), and 0.04 eV at worst."], "search": "The learned potential PET-MAD relaxed 69 starts, and then 48 changes to the lowest. Some were set aside, as a spectator broke up (3 starts); it bonded to a spectator (2 starts). Another learned potential relaxed the lowest again. DFT relaxed 4 of the proposed structures.", "reaction": "0.5 H2(g) → H*", "its_energy_eV": {"covered": {"rev-vdW-DF2": -0.78, "r²SCAN+rVV10": -0.91, "optB88-vdW": -0.74, "RPBE": -0.68, "range": "0.23 eV, 30% of their mean size (0.17 eV without RPBE)", "signs": "agree"}, "clean": {"rev-vdW-DF2": -0.7, "r²SCAN+rVV10": -0.81, "optB88-vdW": -0.67, "RPBE": -0.58}}, "rise_from_the_clean_face_eV": {"rev-vdW-DF2": -0.07, "r²SCAN+rVV10": -0.1, "optB88-vdW": -0.07, "RPBE": -0.1, "range": "0.03 eV, of values near zero (0.03 eV without RPBE)", "signs": "agree"}, "in_rev-vdW-DF2": {"bonded": "H to 3 Mo", "bonded_on_the_clean_face": "H to 3 Mo", "bonds_to_the_slab_Å": {"H1–Mo(s)": [1.94, 2.04, 2.04]}, "bader_charge_e": -0.47, "work_function_eV": {"the_layer_alone": 3.88, "with_it": 3.81}, "wavenumbers_cm-1": "768 792 1136", "to_the_nearest_spectators_Å": ["H1–H(l) 3.51", "H1–H(l) 3.84", "H1–H(l) 4.40"], "structure_Å": "H1 0.00 0.00 1.00; Mo(s) -1.47 -0.85 -0.13; Mo(s) 1.29 -0.91 -0.13; Mo(s) 0.32 1.68 -0.10; H(l) -1.90 -2.30 2.86; H(l) 3.38 1.11 2.45; H(l) 3.31 -2.26 2.81"}, "notes": ["Some of the clean face's values are from a cell of another width."], "run_times": ["a search for a fragment's layers with the learned potential PET-MAD (212 atoms): 4,289 s on 16 vCPUs (AMD EPYC).", "anneals by molecular dynamics, and relaxations with a learned potential, and not DFT (142 atoms): 137 s on one shared H100.", "relaxations with a learned potential, and not DFT, 2 runs (142 to 143 atoms): 2 to 3 s each on one shared H100.", "rev-vdW-DF2 relaxation of a slab in our DFT code, 9 runs (142 to 143 atoms): 253 to 4,592 s each on 16 vCPUs (AMD EPYC, Intel Xeon).", "a run of our DFT code that needed more memory (142 atoms): 266 s on 16 vCPUs (AMD EPYC).", "rev-vdW-DF2 single point on a slab in our DFT code, with a search for lower electronic states (142 atoms): 374 s on 32 vCPUs (AMD EPYC).", "a search for a fragment's poses with the learned potential PET-MAD (101 atoms): 42 s on 16 vCPUs (AMD EPYC).", "a search for a fragment's poses among spectators with the learned potential PET-MAD (143 atoms): 498 s on 16 vCPUs (AMD EPYC).", "rev-vdW-DF2 single point on a slab in our DFT code, with a search for lower electronic states, 3 runs (142 to 143 atoms): 791 to 2,812 s each on 16 vCPUs (AMD EPYC, Intel Xeon).", "r²SCAN+rVV10 single point on a slab in our DFT code, with a search for lower electronic states, 2 runs (142 to 143 atoms): 371 to 429 s each on 16 vCPUs (AMD EPYC).", "optB88-vdW single point on a slab in our DFT code, with a search for lower electronic states, 2 runs (142 to 143 atoms): 150 to 411 s each on 16 vCPUs (AMD EPYC, Intel Xeon).", "RPBE single point on a slab in our DFT code, with a search for lower electronic states, 2 runs (142 to 143 atoms): 145 to 248 s each on 16 vCPUs (Intel Xeon).", "rev-vdW-DF2 force constants of an adsorbate by finite differences in our DFT code (143 atoms): 240 s on 16 vCPUs (AMD EPYC)."]}